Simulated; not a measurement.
{"formula": "TiTaNb6", "space_group": "Amm2", "property": "relaxed structure and formation energy", "method": {"name": "r²SCAN", "program": "dft", "known_error": "On alloys and other crystals with few anions or none in our tests, it missed measured formation enthalpies by 0.05 eV per atom and volumes by 1.5% on average. Its competing phases and elements may have used any of our builds. Put on one zero, their energies agreed within 0.13 meV per atom in nine of ten, but about one magnetic run in fifty ended in another state."}, "notes": ["A learned potential took the relaxation's first steps, and DFT finished it. No distortion of lower symmetry was looked for, except any that an order of spins or orbitals brings, so the crystal may be unstable against one.", "The values with spin–orbit coupling rest on a further run, with no atom moved and the spins started along c. All the others leave it out.", "The hull is built from a list of measured and predicted phases of these elements, in the same method. Most of those were relaxed by a learned potential and then loosely by DFT, which in a few left the potential's cell as it was.", "In our tests the cohesive energies of 22 transition metals missed by 0.4 eV per atom on average, and a compound carries its elements' errors in proportion.", "The states at the Fermi level are averaged over about 0.1 eV.", "A label such as Nb1 counts that element's sites, in the structure's order.", "The formation energy is relative to ω-Ti (lower in r²SCAN than its usual form), bcc Ta and bcc Nb.", "Our list of phases has no other structure of this formula, so none was compared."], "caution": "Some of these results are doubtful; see the notes after them.", "values": {"formation_energy_eV_per_atom": 0.014, "energy_above_hull_meV_per_atom": 16, "cohesive_energy_eV_per_atom": 6.39, "band_gap_eV": 0.0, "states_at_fermi_level_per_eV_per_atom": 1.38, "unenhanced_sommerfeld_coefficient_mJ_per_K2_per_mol_of_atoms": 3.25, "density_g_per_cm3": 9.11, "volume_Å3_per_atom": 17.91, "magnetic_order": "ferromagnetic", "kind_of_order_is_decided_in_this_method": false, "formation_energy_with_spin_orbit_eV_per_atom": 0.013, "band_gap_with_spin_orbit_eV": 0.0, "states_at_fermi_level_with_spin_orbit_per_eV_per_atom": 1.39, "dimensions_of_bonding": 3, "is_polar": true, "nearest_neighbours_Å": {"Nb–Nb": 2.81, "Ta–Nb": 2.84, "Ti–Nb": 2.84}, "neighbours": {"Ti": "12 Nb (8 at 2.84 to 2.91 and 4 at 3.30 to 3.31 Å) and 2 Ta at 3.20 Å", "Ta": "12 Nb (8 at 2.84 to 2.91 and 4 at 3.31 to 3.33 Å) and 2 Ti at 3.20 Å", "Nb1": "10 Nb (8 at 2.81 to 2.88 and 2 at 3.35 Å), 2 Ti at 3.31 Å and 2 Ta at 3.33 Å", "Nb2": "10 Nb (8 at 2.82 to 2.90 and 2 at 3.35 Å), 2 Ti at 3.30 Å and 2 Ta at 3.31 Å", "Nb3": "10 Nb (4 at 2.82 to 2.88 and 6 at 3.25 to 3.36 Å), 2 Ti at 2.84 and 2.91 Å and 2 Ta at 2.85 Å", "Nb4": "10 Nb at 2.81 to 3.39 Å, 2 Ta at 2.84 and 2.91 Å and 2 Ti at 2.86 Å"}, "lowest_mixture_of_other_formulas": [{"formula": "Ta3Nb13", "space_group": "Amm2", "share_of_atoms": 0.562, "formation_energy_eV_per_atom": -0.003, "structure_is_from": "Alexandria"}, {"formula": "TaNb15", "space_group": "Cmmm", "share_of_atoms": 0.312, "formation_energy_eV_per_atom": -0.001, "structure_is_by_analogy": true}, {"formula": "Ti", "share_of_atoms": 0.125}], "energy_above_that_mixture_meV_per_atom": 16}, "structure": {"cell": {"a": 4.612, "b": 6.613, "c": 9.396}, "sites": [["Ti", "2a", 0, 0, 0], ["Ta", "2b", 0.5, 0, 0.2356], ["Nb", "2a", 0, 0, 0.4906], ["Nb", "2b", 0.5, 0, 0.7494], ["Nb", "4d", 0, 0.2461, 0.7439], ["Nb", "4e", 0.5, 0.2436, 0.4929]], "relaxed_in": "r²SCAN", "before_relaxation": {"source": "a calculated one from the Alexandria database", "space_group": "Amm2", "cell": {"a": 4.663, "b": 6.624, "c": 9.378}, "sites": [["Ti", "2a", 0, 0, 0], ["Ta", "2b", 0.5, 0, 0.2364], ["Nb", "2a", 0, 0, 0.4907], ["Nb", "2b", 0.5, 0, 0.7492], ["Nb", "4d", 0, 0.2458, 0.7439], ["Nb", "4e", 0.5, 0.2436, 0.4932]]}}, "notes_on_the_results": {"notes": ["The relaxed crystal is itself among the listed phases, one from Alexandria.", "The magnetic order is undecided, since the lowest states are too close to rank with confidence. DFT often gives a metal weak moments that the real one lacks, so this one's may not be real."]}, "run_times": {"relaxation_and_ground_state": ["The learned potential PET-MAD, first guess at the structure, which DFT may not use (8 atoms): 11 s on 4 vCPUs (AMD EPYC).", "r²SCAN single point, 6 runs (8 atoms): from 16 s (72 k-points, spin-polarised) to 45 s (256 k-points, spin-polarised, light settings) on 4 vCPUs, summing to 2.5 min.", "r²SCAN single point, 6 runs (spin-polarised): from 29 s (16 atoms, 128 k-points, light settings) to 86 s (16 atoms, 126 k-points, light settings) on 16 vCPUs (AMD EPYC), summing to 4.9 min.", "r²SCAN relaxation, 4 runs (8 atoms): from 16 s (648 k-points, 5 steps) to 34 s (648 k-points, spin-polarised, 6 steps) on 16 vCPUs (AMD EPYC), summing to 1.9 min.", "r²SCAN single point with band energies (8 atoms, 648 k-points, bands at 260 k-points, spin-polarised): 33 s on 16 vCPUs (AMD EPYC).", "r²SCAN single point with density of states (8 atoms, 175 k-points, 1,400-point k-mesh for the density of states, spin-polarised): 15 s on 16 vCPUs (AMD EPYC).", "r²SCAN+SOC single point with density of states (8 atoms, 175 k-points, 1,400-point k-mesh for the density of states): 63 s on 16 vCPUs (AMD EPYC).", "Together these used 2.5 vCPU-hours."]}}